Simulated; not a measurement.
{"formula": "AgVS2", "space_group": "P-6m2", "property": "effective masses", "method": {"name": "r²SCAN without spin–orbit coupling or phonons, as the bare bands' conductivity masses, averaged over each edge's carriers at 300 K", "program": "The DFT code and BoltzTraP2 26.3.1", "known_error": "We have no test on magnets, whose masses depend strongly on the functional."}, "notes": ["A carrier's mass is the harmonic mean over directions.", "The distance to the next band is the least at one k-point, among the states within 0.1 eV of the edge.", "The masses are averaged over magnetic domains.", "The moments are held in their order, which a real crystal may have lost at 300 K. Another order, even of nearly the same energy, can halve or double a heavy mass.", "The remaining notes are on the crystal's structure and ground state.", "A non-collinear magnetic order, of which none was calculated, may be lower.", "r²SCAN can choose the wrong magnetic order, or give one to a crystal that really has none."], "caution": "Some of these results are doubtful; see the notes after them.", "structure": {"cell": {"a": 3.246, "c": 7.658}, "sites": [["Ag", "1a", 0, 0, 0], ["V", "1d", "1/3", "2/3", 0.5], ["S", "2g", 0, 0, 0.3129]], "relaxed_in": "r²SCAN", "starting_structure": "a calculated one from the Alexandria database"}, "values": {"electron_mass_mₑ": 0.4, "electron_masses_by_direction_mₑ": {"in the ab plane": 0.52, "along c": 0.28}, "electron_density_of_states_mass_mₑ": 1.1, "effective_density_of_conduction_states_at_300_K_per_cm3": 2.8e+19, "distance_to_the_next_conduction_band_of_its_spin_eV": 0.84, "hole_mass_mₑ": 1.7, "hole_masses_by_direction_mₑ": {"in the ab plane": 1.6, "along c": 2.1}, "hole_density_of_states_mass_mₑ": 5.1, "effective_density_of_valence_states_at_300_K_per_cm3": 2.9e+20, "distance_to_the_next_valence_band_of_its_spin_eV": 0.53}, "ground_state": {"method": "r²SCAN", "program": "dft", "energy_above_hull_meV_per_atom": 6, "magnetic_order": "antiferromagnetic"}, "notes_on_the_results": {"notes": ["The gap of these bands, 0.18 eV, is well under HSE06's, 0.42, but HSE06 can overstate the gaps of such compounds, so either may be the nearer.", "The real crystal may be a metal, without these band edges.", "The magnetic cell is twice as large as the crystal's primitive cell. That folds the bands, so the next band can be the same one, brought from another wavevector.", "The remaining notes are on the crystal's structure and ground state.", "In its magnetic order, a distortion strains the crystal by up to 0.4% and shifts atoms by up to 0.02 Å, which is averaged out in the structure that is given.", "Calculated moments can open a gap as narrow as this crystal's in one that is really a metal, as r²SCAN's do in TaSe₂, though a real gap may also be wider."]}, "run_times": {"this_property": ["r²SCAN single point with band energies, 6 runs (8 atoms, 288 k-points, spin-polarised): from 14 s (bands at 76 k-points) to 23 s (bands at 320 k-points) on 16 vCPUs (AMD EPYC), summing to 1.8 min.", "r²SCAN single point with band energies (8 atoms, 288 k-points, bands at 2 k-points, spin-polarised): 21 s on 4 vCPUs (AMD EPYC).", "BoltzTraP2, band interpolation and Boltzmann transport (8 atoms, 4 bands, 745 irreducible k-points): 33 s on 4 vCPUs (Intel Xeon).", "Together these used 32 vCPU-minutes."]}}